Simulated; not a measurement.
{"series": "SiCH3* → CH3* + Si* on Mo(110)", "what_changes": "the layer that covers the face", "about": "These values are gathered from the members' own records, and the series may have further members that aren't given here. A pair of members is compared in the methods that have both. The methods disagree on it if two put it in opposite orders, each by more than any stated margin, and it's otherwise too close to tell if one is within that margin. Signs are counted likewise. A percentage is null where the mean size is within the margin. Agreement between methods doesn't show that they're right.", "quantities": [{"quantity": "the top above the reactants, in eV", "methods_and_checks": ["Plane-wave PAW DFT. rev-vdW-DF2 made the structures and vibrations, from starts that learned potentials proposed, and r²SCAN+rVV10, optB88-vdW and RPBE are single points on those structures. optB88-vdW is close kin to rev-vdW-DF2, so their agreement shows little. RPBE has no dispersion, so it binds large fragments too weakly, to the slab and to each other. A star marks what is adsorbed. Energies are electronic, with no zero-point energy unless they say so. PET-MAD ran with D3 dispersion. A covered cell keeps its whole layer, and no barrier to getting through that is counted. Against 15 barriers of small molecules on Ru, Rh, Ir and NiAl, derived from measurements (three are those of functionals that match molecular beams, one of them RPBE), the mean absolute error was 0.41 eV (46% of the mean size) in rev-vdW-DF2, 0.50 (55%) in r²SCAN+rVV10, 0.35 (39%) in optB88-vdW and 0.16 (18%) in RPBE. On average rev-vdW-DF2 put the 7 from the gas 0.56 eV (77%) too low, the 5 splittings on the surface 0.29 eV (31%) too low and the 3 recombinations 0.28 eV (22%) too high. In rev-vdW-DF2, 29 differences between them of over 0.2 eV (0.87 on average) were 58% off, and 86% had the right sign. So rev-vdW-DF2 missed our pass mark (0.2 eV and 25%, with differences under 50% off and 85% right in sign). RPBE met it. Trends between faces are barely tested. No measured case had a halogen, a precursor or a large ligand, or was on Mo or a silicide. That check is of clean faces. Among spectators only two values were checked, water's binding among O on Ru and CO's barrier to burning among O on Rh (with 0.44 of a layer, against the measured 0.5), and the mean absolute error was 0.18 eV (20% of the mean size) in rev-vdW-DF2, 0.33 (37%) in r²SCAN+rVV10, 0.18 (21%) in optB88-vdW and 0.27 (30%) in RPBE. These are too few for a pass."], "members": [{"member": "none", "rev-vdW-DF2": 1.19, "r²SCAN+rVV10": 1.3, "optB88-vdW": 1.23, "RPBE": 1.48}, {"member": "C*, 14 in the cell, or 12.5 a nm²", "note": "Its own record lists doubts. ", "rev-vdW-DF2": 1.63, "r²SCAN+rVV10": 1.85, "optB88-vdW": 1.79, "RPBE": 2.12}], "agreement": {"margin": 0.05, "all methods but RPBE": {"on_each_member's_sign": {"agree": 2, "disagree": 0}, "on_each_pair's_order": {"agree": 1, "disagree": 0}}, "all methods": {"on_each_member's_sign": {"agree": 2, "disagree": 0}, "on_each_pair's_order": {"agree": 1, "disagree": 0}}, "r²SCAN+rVV10 against rev-vdW-DF2": {"on_each_member's_sign": {"agree": 2, "disagree": 0}, "on_each_pair's_order": {"agree": 1, "disagree": 0}, "mean_difference": 0.165, "mean_absolute_difference_as_percent_of_the_mean_size": 11.7, "mean_absolute_difference_in_changes_between_members_as_percent_of_their_mean_size": 25.0}, "optB88-vdW against rev-vdW-DF2": {"on_each_member's_sign": {"agree": 2, "disagree": 0}, "on_each_pair's_order": {"agree": 1, "disagree": 0}, "mean_difference": 0.1, "mean_absolute_difference_as_percent_of_the_mean_size": 7.1, "mean_absolute_difference_in_changes_between_members_as_percent_of_their_mean_size": 27.3}, "RPBE against rev-vdW-DF2": {"on_each_member's_sign": {"agree": 2, "disagree": 0}, "on_each_pair's_order": {"agree": 1, "disagree": 0}, "mean_difference": 0.39, "mean_absolute_difference_as_percent_of_the_mean_size": 27.7, "mean_absolute_difference_in_changes_between_members_as_percent_of_their_mean_size": 45.5}}}]}